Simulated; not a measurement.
{"formula": "Hf2ZrAl", "space_group": "P4/mmm", "property": "surface energy and work function", "of": {"face": "(1 0 1)", "termination": "half a plane of HfAl, with HfZr at 1.54 Å beneath it as cut"}, "method": {"name": "r²SCAN on a slab", "program": "dft", "known_error": "In our r²SCAN tests, work functions were 0.2 eV too low on average and up to 0.7 (37 faces of 16 crystals), and five elements' mean surface energies within 21% of measurement; compounds' are untested."}, "notes": ["The surface stress is rough: in our test on one face of a metal, it went from 0.8 to 1.9 N/m with the mesh and the thickness.", "The cut leaves half of one plane on each side, and a face that ends in a whole plane can have very different values.", "The cut breaks 15.0 Hf–Al (3.07 Å), 15.0 Hf–Zr (3.07 Å), 7.5 Hf–Hf (3.07 Å) and 7.5 Zr–Al (3.07 Å) bonds per nm², for the two new faces together.", "The slab is bare and stoichiometric. A learned potential (PET-OMat) chose its cut and starting positions, from which r²SCAN relaxed it. A reconstruction may have been missed, and no other thickness was tried.", "The values leave out spin–orbit coupling."], "values": {"surface_energy_J_per_m2": 2.07, "work_function_eV": 3.93, "tensile_surface_stress_averaged_over_directions_N_per_m": 2.0, "outer_atoms_move_out_from_slab_middle_A": {"Hf": -0.15, "Al": -0.13}}, "structure": {"cell": {"a": 4.339, "c": 4.342}, "sites": [["Hf", "2e", 0, 0.5, 0.5], ["Zr", "1a", 0, 0, 0], ["Al", "1c", 0.5, 0.5, 0]], "relaxed_in": "r²SCAN", "starting_structure": "a calculated one from the Alexandria database", "slab": {"atoms": 40, "thickness_A": 15.3, "surface_cell": {"a": 6.14, "b": 8.68, "gamma": 90.0}}}, "ground_state": {"method": "r²SCAN", "program": "dft", "energy_above_hull_meV_per_atom": 31, "magnetic_order": "none"}, "notes_on_the_results": {"notes": ["Another cut of this face gives 2.11 J/m², as the mean of its two sides."]}, "run_times": {"this_property": ["The learned potential PET-OMat, first guess at the structure, which DFT may not use (4 atoms): 11 s on 4 vCPUs (AMD EPYC).", "The learned potential PET-OMat, screening and relaxations of candidate slabs, 4 runs (at most 112 atoms): from 20 s (1 face) to 94 s (13 faces) on 16 vCPUs, summing to 3.1 min.", "r²SCAN relaxation in a fixed cell, 4 runs (cell with vacuum): from 37 s to 1.9 min (both of those: 16 atoms, 81 k-points, 4 steps) on 16 vCPUs (Intel Xeon), summing to 5.1 min.", "r²SCAN single point, 5 runs: from 27 s (16 atoms, 169 k-points, cell with vacuum) to 66 s (20 atoms, 117 k-points, cell with vacuum) on 16 vCPUs, summing to 4.0 min.", "r²SCAN single point, 3 runs (4 atoms): from 20 s (2,535 k-points) to 51 s (2,574 k-points) on 4 vCPUs (Intel Xeon), summing to 1.7 min.", "Together these used 3.4 vCPU-hours.", "These runs were for 4 cuts of its faces together."]}}